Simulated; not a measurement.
{"formula": "Pb2Cu3O2(NO3)2(SeO3)2", "space_group": "Cmc2_1", "property": "magnetic ground state among collinear orders", "method": {"name": "r²SCAN+U+rVV10 (U = 3 eV on Cu)", "program": "dft", "known_error": "It can choose the wrong order, or give one to a crystal that really has none, and on three antiferromagnets of divalent Cu in our tests, r²SCAN with a U made the strongest coupling 1.3 to 1.9 times the measured one. Its competing phases and elements may have used any of our builds. Put on one zero, their energies agreed within 0.13 meV per atom in nine of ten, but about one magnetic run in fifty ended in another state."}, "notes": ["The moments are spins alone, and a site's is that within a sphere whose radius is about 0.4 of its atom's shortest bond.", "A label such as Cu1 counts that element's sites, in the structure's order.", "The values with spin–orbit coupling rest on a further run, with no atom moved and the spins started along c. All the others leave it out.", "In our tests on ten oxides and oxychlorides of divalent Cu, the gap in r²SCAN with a U missed measured ones by 0.4 eV on average, and was from 1.0 too narrow to 0.4 too wide.", "Where Cu is beyond divalent, the gap and the moments can be false: r²SCAN with a U gave both to LaCuO₃, whose films are paramagnetic metals (Wang et al., arXiv:2504.07369, 2025)."], "caution": "Some of these results are doubtful; see the notes after them.", "values": {"magnetic_order": "ferromagnetic", "kind_of_order_is_decided_in_this_method": false, "net_moment_μB_per_formula_unit": 3.0, "magnetisation_T": 0.1, "site_moments_μB": {"Cu1": 0.69, "Cu2": 0.67, "O1": 0.23, "O2": 0.06, "O3": 0.06, "O4": 0.24, "O9": 0.06, "O10": 0.06}, "with_spin_orbit": {"sizes_of_spin_moments_μB": {"Cu": 0.67, "O": {"from": 0.0, "to": 0.24}}, "net_spin_moment_μB_per_formula_unit": 2.99}, "without_it_on_the_same_k_points": {"sizes_of_spin_moments_μB": {"Cu": 0.67, "O": {"from": 0.0, "to": 0.24}}, "net_spin_moment_μB_per_formula_unit": 3.0}, "list_of_orders": [{"order": "parallel spins", "energy_meV_per_magnetic_atom": 0}, {"order": "spins opposed in none of the Cu2–Cu2 pairs at 2.81 Å, none of the Cu1–Cu2 pairs at 3.40 Å and all at 9.73 Å", "energy_meV_per_magnetic_atom": 0.0}, {"order": "spins opposed in none of the Cu2–Cu2 pairs at 2.81 Å, half of the Cu1–Cu2 pairs at 3.40 Å and none at 9.73 Å", "energy_meV_per_magnetic_atom": 3.3}, {"order": "spins opposed in all of the Cu2–Cu2 pairs at 2.81 Å, half of the Cu1–Cu2 pairs at 3.40 Å and half at 9.73 Å", "energy_meV_per_magnetic_atom": 9.5}]}, "structure": {"cell": {"a": 5.62, "b": 12.385, "c": 19.278}, "sites": [["Pb", "4a", 0, 0.0318, 0], ["Pb", "4a", 0, 0.2672, 0.1961], ["Cu", "4a", 0, 0.1169, 0.3484], ["Cu", "8b", 0.2499, 0.3667, 0.3489], ["N", "4a", 0, 0.3559, 0.6446], ["N", "4a", 0, 0.4044, 0.0471], ["Se", "4a", 0, 0.0334, 0.7115], ["Se", "4a", 0, 0.2663, 0.486], ["O", "4a", 0, 0.035, 0.8765], ["O", "4a", 0, 0.0896, 0.251], ["O", "4a", 0, 0.1437, 0.4458], ["O", "4a", 0, 0.2689, 0.3218], ["O", "4a", 0, 0.2865, 0.6925], ["O", "4a", 0, 0.467, 0.9961], ["O", "8b", 0.1935, 0.3733, 0.0729], ["O", "8b", 0.1934, 0.3894, 0.6207], ["O", "8b", 0.2369, 0.0928, 0.7513], ["O", "8b", 0.2366, 0.3267, 0.4466]], "relaxed_in": "r²SCAN+U+rVV10 (U = 3 eV on Cu)", "starting_structure": "a calculated one from the Materials Project"}, "ground_state": {"method": "r²SCAN+U+rVV10", "program": "dft", "energy_above_hull_meV_per_atom": 19}, "notes_on_the_results": {"notes": ["By their coarse meshes of k-points, the list's energies can be several meV off.", "The magnetic order is undecided, since the lowest states are too close to rank with confidence. One of them has opposed spins and no net moment, and the values are for another.", "This is the lowest state found from 18 collinear starts. The list's distances and energies, per Cu, are from rougher runs with fewer k-points, on the structure relaxed from parallel spins. With the full k-points, and relaxed only where that promised a gain, the best other state lies within 0.1 meV per Cu of it. The list leaves out further states, from +3.3 up.", "The electrons with a U may settle in several states, and this is the lowest that a search found in this cell."]}}